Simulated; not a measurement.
{"material": "amorphous SiO₂/largely crystalline HfO₂ with an oxide layer of 75% P and 25% La", "family": "dipole layers between amorphous silica and largely crystalline hafnia", "design": {"dopant": "La", "codopant": "P", "share": 75}, "added_cations_1e14_per_cm2": {"La": 1.81, "P": 5.44}, "method": "Learned potentials made this structure. NEP89 quenched the two films, and PET-MAD relaxed them, and then, with every mass set to 25 u, melted the middle of the stack at 5000 K, held it at 3200 K for 4.5 ps, cooled it to 1400 K in 9 ps and then to 100 K, and relaxed it. r²SCAN at 500 eV (PAW, Γ point, dipole correction) then relaxed it for up to 12 steps, towards 0.12 eV/Å. Atoms tagged 0 stayed where the potentials put them, and those tagged 2 moved as one body. The undoped stacks' and crystalline oxides' values were calculated beforehand in the DFT code, with the same PAW files. A threshold shift is the vacuum step of a blank, which is the same stack with a layer of HfO₂, less this stack's. In trials with P alone, no chain of bonds joined the silica to the hafnia in 3 of 16 cells. The shift of such a cell is that of two separate faces with the oxide between them, and not of a bonded gate stack.", "check_against_measurements": "This method missed its check: for six elements, differences between mean shifts were 0.32 V off, where 0.25 was allowed and predicting no change gives 0.44. That supports a large change's direction, and not its size. The other quantities are unchecked. No measured shift was compared for P.", "limits": "There is no silicon channel, gate metal or fixed charge, and the layer was put at the interface by hand. The potentials have no explicit long-range electrostatics. PET-MAD's energies favour large dipoles more than r²SCAN's do, so it probably exaggerates differences between layers. The slab's free faces can set its gap. The melt's height is fixed by an assumed volume for each oxide, which the added thickness mostly repeats.", "note": "This is one small glass. Its step scatters from glass to glass by 0.6 to 1.2 V, depending on the layer, so only the mean of many is a prediction. A state's shares are as the DFT code divides it among the atoms, and another division would give other shares.", "zero_of_the_shifts": "The blank only adds HfO₂ to HfO₂, which should shift nothing, yet its vacuum step lies 0.26 ± 0.05 V from that of the stack with no layer, for an unknown cause. So the zero of these shifts is unsure by about that much, and those from the blank were mostly more negative than the measured ones.", "threshold_shift_of_all_cells_V": {"mean": -0.51, "standard_error": 0.103, "cells": 127, "mean_from_the_stack_with_no_layer": -0.246}, "r2SCAN": {"vacuum_step_hafnia_less_silica_eV": -1.863, "slab_gap_eV": 3.956, "highest_filled_state_shares": {"O": 0.94, "Si": 0.03, "Hf": 0.0, "P": 0.0, "La": 0.03}, "lowest_empty_state_shares": {"O": 0.38, "Si": 0.0, "Hf": 0.61, "P": 0.01, "La": 0.0}, "threshold_shift_V": 0.808, "largest_force_left_eV_per_angstrom": 0.957, "dopants": {"La": {"effective_coordination_number": 3.64, "oxygen_bond_angstrom": 2.275, "share_of_its_oxygens_on_Si": 0.71, "share_of_its_oxygens_on_Hf": 0.0}, "P": {"effective_coordination_number": 3.91, "oxygen_bond_angstrom": 1.533, "share_of_its_oxygens_on_Si": 0.05, "share_of_its_oxygens_on_Hf": 0.73}}, "Si_O_Si_bridges": 43, "oxygens_on_one_Si": 10, "O_O_bonds": 0}, "structure_from_the_learned_potentials": {"cell_angstrom": [10.5, 10.5, 30.0], "elements": "O Si O O O Si Si Si Si O O Si O O Si O O Si O O O Si O O O O O Si Si Si O O O O O Si O Si O Si O O O Si Si O O O Si Si O O Si O Si O O O O O O Si O O Si O O O O O O Si Hf O O Hf O Hf O Hf O O Hf O Hf O O O O O Hf Hf Hf O O Hf O O O Hf O Hf O Hf O O O O Hf Hf Hf Hf O Hf O O O Hf O O O O O Hf O Hf O O O O Hf O O O O Hf O O O O O Hf O O O P P O La P O O O O P O O O O P La O P O O O O O O O", "tags": "00010110100001111010110111100011010001011100000110011110100001100101011122221121112222111111222122112222111122111222211221212211111221112122221111111111111111111111111111", "positions_angstrom": [[9.705, 2.914, 5.146], [5.353, 4.503, 6.557], [2.316, 9.972, 5.671], [6.165, 3.544, 10.415], [0.91, 6.389, 7.487], [9.008, 6.113, 11.819], [6.517, 9.629, 10.957], [0.956, 6.766, 5.887], [2.424, 7.15, 11.362], [6.154, 0.969, 7.752], [7.594, 1.298, 5.584], [10.492, 2.656, 8.296], [0.578, 3.699, 7.201], [8.95, 6.54, 10.25], [4.809, 2.679, 10.767], [1.732, 7.317, 9.894], [1.704, 10.13, 10.329], [9.18, 1.547, 5.923], [5.392, 10.136, 9.928], [6.654, 5.392, 6.177], [1.151, 3.292, 11.4], [1.402, 9.874, 11.93], [1.204, 1.643, 8.674], [10.261, 9.947, 12.152], [9.17, 3.13, 15.856], [7.698, 0.138, 11.388], [9.311, 4.528, 11.885], [7.882, 5.614, 7.183], [3.874, 9.891, 6.207], [2.011, 6.292, 8.672], [1.977, 5.671, 11.911], [6.39, 6.148, 9.898], [5.508, 2.968, 6.04], [4.025, 7.065, 11.38], [10.183, 0.298, 5.573], [0.75, 9.684, 6.136], [4.953, 0.424, 5.505], [7.656, 7.119, 9.47], [9.308, 1.839, 7.521], [2.248, 4.382, 10.963], [9.759, 0.197, 9.721], [3.718, 3.801, 11.202], [0.666, 5.363, 5.064], [6.073, 1.426, 6.187], [3.725, 6.947, 6.37], [9.153, 5.271, 6.338], [5.13, 4.514, 8.178], [2.107, 4.83, 9.385], [10.05, 3.29, 11.175], [10.303, 4.247, 5.88], [4.221, 5.457, 5.912], [9.846, 3.373, 9.573], [0.776, 0.117, 9.104], [5.761, 9.118, 12.287], [6.314, 4.643, 9.274], [3.804, 10.355, 7.771], [9.469, 1.924, 11.764], [2.442, 7.147, 5.434], [4.506, 8.368, 6.132], [0.769, 9.697, 7.769], [0.193, 8.203, 5.67], [8.966, 4.714, 16.15], [7.315, 8.54, 10.063], [7.91, 7.113, 7.833], [4.909, 0.551, 8.721], [1.569, 6.727, 16.811], [7.689, 4.542, 8.404], [4.322, 1.897, 9.423], [3.37, 6.848, 7.966], [1.939, 8.374, 12.287], [0.889, 3.382, 18.945], [9.272, 0.402, 11.263], [0.972, 6.48, 24.497], [0.964, 2.477, 22.929], [0.972, 5.003, 23.113], [4.47, 1.226, 24.51], [4.611, 0.049, 16.613], [1.382, 10.474, 18.431], [2.722, 5.329, 24.93], [0.842, 7.851, 20.711], [2.663, 8.649, 21.164], [3.879, 2.384, 17.371], [6.22, 3.889, 23.403], [6.222, 0.077, 24.936], [0.968, 1.222, 24.509], [7.968, 10.256, 23.115], [6.106, 9.028, 21.269], [2.84, 3.68, 21.175], [3.273, 4.979, 18.712], [9.696, 3.434, 21.227], [9.54, 7.524, 14.287], [4.529, 8.43, 16.731], [7.97, 6.478, 24.5], [4.467, 7.726, 22.922], [0.97, 10.258, 23.108], [1.425, 5.278, 18.235], [2.719, 2.519, 24.884], [7.965, 2.479, 22.924], [0.762, 8.289, 15.036], [7.885, 0.609, 18.2], [6.223, 7.768, 24.877], [7.969, 1.227, 24.508], [4.471, 10.254, 23.121], [2.72, 3.887, 23.408], [8.435, 2.544, 18.694], [9.045, 7.629, 17.076], [7.923, 0.553, 20.31], [3.178, 2.264, 14.995], [6.22, 9.14, 23.405], [9.719, 9.143, 23.394], [10.207, 2.643, 17.483], [4.505, 4.429, 20.116], [5.949, 8.76, 15.252], [4.471, 6.473, 24.505], [2.714, 7.771, 24.875], [9.712, 2.523, 24.886], [7.966, 7.728, 22.915], [8.024, 9.064, 20.782], [9.874, 9.161, 21.367], [9.721, 5.334, 24.927], [4.469, 5.002, 23.114], [4.621, 8.346, 18.668], [9.72, 7.774, 24.865], [4.485, 8.051, 20.629], [4.467, 2.475, 22.924], [2.719, 9.14, 23.4], [4.923, 6.191, 20.662], [1.017, 6.069, 19.996], [2.388, 9.108, 16.848], [7.137, 6.586, 18.411], [1.106, 2.725, 20.818], [9.721, 0.079, 24.925], [6.22, 5.327, 24.928], [0.814, 8.751, 18.99], [6.623, 0.503, 14.241], [7.955, 2.591, 20.744], [2.716, 0.077, 24.928], [8.965, 7.401, 19.746], [7.97, 5.006, 23.112], [0.972, 7.728, 22.911], [6.217, 2.52, 24.879], [9.718, 3.891, 23.408], [6.287, 3.575, 21.05], [1.14, 0.927, 20.143], [1.907, 3.87, 16.531], [7.096, 9.842, 15.031], [8.334, 7.624, 18.357], [7.553, 10.339, 16.417], [5.49, 7.009, 12.943], [2.619, 2.55, 16.33], [7.71, 6.518, 12.725], [5.112, 1.729, 11.988], [3.434, 0.419, 18.8], [5.838, 1.22, 18.446], [4.469, 0.966, 17.834], [3.272, 7.656, 15.208], [7.626, 9.021, 18.707], [9.884, 4.822, 17.496], [8.237, 9.034, 14.395], [6.331, 5.58, 17.469], [4.294, 0.558, 13.594], [9.357, 5.731, 15.002], [1.921, 7.918, 15.941], [7.348, 4.99, 16.47], [10.153, 6.996, 12.553], [2.206, 0.361, 12.86], [5.83, 4.515, 18.39], [1.544, 1.517, 16.857], [9.911, 0.605, 17.866], [5.34, 6.434, 16.7]]}, "structure_after_r2SCAN": {"cell_angstrom": [10.5, 10.5, 30.0], "elements": "O Si O O O Si Si Si Si O O Si O O Si O O Si O O O Si O O O O O Si Si Si O O O O O Si O Si O Si O O O Si Si O O O Si Si O O Si O Si O O O O O O Si O O Si O O O O O O Si Hf O O Hf O Hf O Hf O O Hf O Hf O O O O O Hf Hf Hf O O Hf O O O Hf O Hf O Hf O O O O Hf Hf Hf Hf O Hf O O O Hf O O O O O Hf O Hf O O O O Hf O O O O Hf O O O O O Hf O O O P P O La P O O O O P O O O O P La O P O O O O O O O", "tags": "00010110100001111010110111100011010001011100000110011110100001100101011122221121112222111111222122112222111122111222211221212211111221112122221111111111111111111111111111", "positions_angstrom": [[9.705, 2.914, 5.146], [5.353, 4.503, 6.557], [2.316, 9.972, 5.671], [6.206, 3.518, 10.403], [0.91, 6.389, 7.487], [9.026, 6.101, 11.888], [6.566, 9.592, 10.964], [0.956, 6.766, 5.887], [2.442, 7.244, 11.225], [6.154, 0.969, 7.752], [7.594, 1.298, 5.584], [10.492, 2.656, 8.296], [0.578, 3.699, 7.201], [9.005, 6.548, 10.306], [4.853, 2.657, 10.782], [1.554, 7.288, 9.867], [1.751, 10.139, 10.305], [9.18, 1.547, 5.923], [5.463, 10.172, 9.94], [6.654, 5.392, 6.177], [1.222, 3.366, 11.441], [1.474, 9.903, 11.914], [1.204, 1.643, 8.674], [10.349, 9.968, 12.166], [9.581, 2.992, 16.064], [7.755, 0.077, 11.47], [9.388, 4.525, 11.925], [7.882, 5.614, 7.183], [3.874, 9.891, 6.207], [2.011, 6.292, 8.672], [2.234, 5.756, 11.913], [6.433, 6.122, 9.92], [5.508, 2.968, 6.04], [3.997, 7.32, 10.885], [10.183, 0.298, 5.573], [0.75, 9.684, 6.136], [4.953, 0.424, 5.505], [7.725, 7.102, 9.481], [9.308, 1.839, 7.521], [2.33, 4.429, 10.974], [9.777, 0.187, 9.74], [3.813, 3.839, 11.206], [0.666, 5.363, 5.064], [6.073, 1.426, 6.187], [3.725, 6.947, 6.37], [9.153, 5.271, 6.338], [5.13, 4.514, 8.178], [2.168, 4.84, 9.398], [10.119, 3.298, 11.194], [10.303, 4.247, 5.88], [4.221, 5.457, 5.912], [9.894, 3.384, 9.593], [0.785, 0.115, 9.102], [5.794, 8.968, 12.242], [6.324, 4.621, 9.261], [3.804, 10.355, 7.771], [9.54, 1.921, 11.77], [2.442, 7.147, 5.434], [4.506, 8.368, 6.132], [0.769, 9.697, 7.769], [0.193, 8.203, 5.67], [9.377, 4.575, 16.357], [7.36, 8.528, 10.038], [7.91, 7.113, 7.833], [4.909, 0.551, 8.721], [2.091, 6.519, 17.024], [7.689, 4.542, 8.404], [4.318, 1.885, 9.452], [3.37, 6.848, 7.966], [1.984, 8.386, 12.264], [1.3, 3.18, 19.174], [9.32, 0.388, 11.293], [1.503, 6.127, 24.739], [1.495, 2.124, 23.171], [1.503, 4.65, 23.356], [5.001, 0.873, 24.752], [4.99, -0.206, 16.825], [1.769, 10.289, 18.623], [3.253, 4.976, 25.172], [1.387, 7.628, 20.95], [3.19, 8.396, 21.437], [4.296, 2.182, 17.371], [6.751, 3.536, 23.645], [6.753, -0.276, 25.178], [1.5, 0.869, 24.751], [8.499, 9.903, 23.357], [6.687, 8.688, 21.491], [3.356, 3.365, 21.422], [3.746, 4.566, 18.901], [10.218, 3.192, 21.492], [9.919, 7.424, 14.585], [4.983, 8.176, 16.998], [8.502, 6.125, 24.742], [4.998, 7.373, 23.164], [1.501, 9.905, 23.35], [1.929, 5.042, 18.442], [3.25, 2.166, 25.126], [8.496, 2.126, 23.166], [1.234, 8.045, 15.202], [8.28, 0.546, 18.362], [6.754, 7.416, 25.119], [8.501, 0.874, 24.75], [5.002, 9.901, 23.363], [3.251, 3.534, 23.65], [8.898, 2.419, 18.924], [9.479, 7.538, 17.176], [8.374, 0.412, 20.511], [3.442, 2.068, 15.044], [6.751, 8.788, 23.647], [10.25, 8.79, 23.636], [10.693, 2.49, 17.628], [5.0, 4.129, 20.346], [6.653, 8.494, 15.971], [5.002, 6.12, 24.747], [3.245, 7.418, 25.117], [10.244, 2.17, 25.128], [8.497, 7.376, 23.157], [8.545, 8.944, 20.92], [10.35, 8.827, 21.607], [10.252, 4.981, 25.17], [5.001, 4.649, 23.356], [4.995, 8.142, 18.939], [10.252, 7.421, 25.107], [4.998, 7.796, 20.884], [4.998, 2.122, 23.166], [3.25, 8.787, 23.642], [5.281, 5.912, 20.88], [1.562, 5.874, 20.18], [2.735, 8.938, 17.07], [7.496, 6.58, 18.498], [1.598, 2.482, 21.038], [10.253, -0.274, 25.167], [6.752, 4.974, 25.17], [1.297, 8.565, 19.263], [6.659, 0.029, 14.492], [8.472, 2.41, 20.962], [3.247, -0.276, 25.17], [9.384, 7.286, 19.822], [8.501, 4.653, 23.354], [1.504, 7.375, 23.153], [6.748, 2.167, 25.121], [10.25, 3.538, 23.651], [6.784, 3.328, 21.323], [1.554, 0.696, 20.369], [2.216, 3.602, 16.704], [7.467, 9.655, 15.35], [8.744, 7.549, 18.452], [8.052, 10.489, 16.505], [5.43, 6.671, 12.367], [2.98, 2.311, 16.423], [7.616, 6.368, 12.627], [5.16, 1.735, 12.022], [3.81, 0.356, 18.966], [6.218, 1.113, 18.577], [4.856, 0.8, 17.957], [3.73, 7.539, 15.419], [8.095, 8.968, 18.815], [10.356, 4.691, 17.664], [8.63, 8.95, 14.637], [6.739, 5.418, 17.7], [4.456, 0.355, 13.532], [9.686, 5.599, 15.173], [2.375, 7.738, 16.16], [7.765, 4.843, 16.709], [10.126, 6.965, 12.723], [2.338, 0.362, 12.824], [6.392, 4.372, 18.715], [1.945, 1.27, 16.982], [10.34, 0.46, 18.087], [5.624, 6.133, 16.984]]}, "run_times": ["melt and quench of 2 cells with the learned potential PET-MAD, 64 runs (170 atoms): 2,454 to 5,757 s each on 4 vCPUs (AMD EPYC, Intel Xeon).", "r²SCAN relaxation, 128 runs (170 atoms): 108 to 1,222 s each on 16 vCPUs (AMD EPYC, Intel Xeon).", "HSE06 single point, 4 runs (170 atoms): 408 to 921 s each on 16 vCPUs (AMD EPYC, Intel Xeon)."]}